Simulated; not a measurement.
{"formula": "Rb3NpSb3Se8", "space_group": "R-3m", "property": "magnetic ground state among collinear orders", "method": {"name": "r²SCAN+rVV10", "program": "dft", "known_error": "On compounds of Ce, Yb and the actinides in our tests, it told rightly whether a magnet has a net moment or is an antiferromagnet in 29 of 41, and gave moments to 30 of 43 that have no magnetic order."}, "notes": ["The moments are spins alone, and a site's is that within a sphere whose radius is about 0.4 of its atom's shortest bond.", "A label such as Se2 counts that element's sites, in the structure's order.", "The values with spin–orbit coupling rest on a further run, with no atom moved and the spins started along c. All the others leave it out. A small change in an actinide's spin doesn't show that the coupling matters little.", "A partly filled 5f shell has several states in r²SCAN, and a calculation can end in one that is up to 0.1 eV per atom above the lowest, with another gap and another ranking of the magnetic orders.", "The moments on neptunium are the spins alone, without the orbital moment, which opposes the spin and is usually as large or larger. The real moments on neptunium, and their order, may be quite different, or they may vanish.", "r²SCAN puts the filled 5f levels of neptunium too high and the empty ones too low, so the real gap may be much wider than r²SCAN's.", "The nearest spins form triangles, whose three spins can't all be opposed. So a non-collinear order, which this search leaves out, may be lower."], "caution": "Some of these results are doubtful; see the notes after them.", "values": {"magnetic_order": "antiferromagnetic", "kind_of_order_is_decided_in_this_method": true, "net_moment_μB_per_formula_unit": 0.0, "site_moments_μB": {"Np": [3.07, -3.07], "Se2": [0.04, -0.04]}, "with_spin_orbit": {"sizes_of_spin_moments_μB": {"Np": 2.91}}, "without_it_on_the_same_k_points": {"sizes_of_spin_moments_μB": {"Np": 3.07}}, "list_of_orders": [{"order": "the ground state's order (spins opposed in 2/3 of the Np–Np pairs at 8.31 Å and 2/3 at 9.39 Å)", "energy_meV_per_magnetic_atom": -1.8}, {"order": "spins opposed in 2/3 of the Np–Np pairs at 8.31 Å and 1/3 at 9.39 Å", "energy_meV_per_magnetic_atom": -1.7}, {"order": "parallel spins", "energy_meV_per_magnetic_atom": 0}, {"order": "spins opposed in none of the Np–Np pairs at 8.31 Å and all at 9.39 Å", "energy_meV_per_magnetic_atom": 0.1}]}, "structure": {"cell": {"a": 8.334, "c": 24.14}, "sites": [["Rb", "9d", 0.5, 0, 0.5], ["Np", "3a", 0, 0, 0], ["Sb", "9e", 0.5, 0, 0], ["Se", "6c", 0, 0, 0.2667], ["Se", "18h", 0.164, 0.836, 0.0646]], "relaxed_in": "r²SCAN+rVV10", "starting_structure": "a calculated one from the Alexandria database"}, "ground_state": {"method": "r²SCAN+rVV10", "program": "dft", "energy_above_hull_meV_per_atom": 31}, "notes_on_the_results": {"notes": ["By their coarse meshes of k-points, the list's energies can be several meV off.", "Spins are opposed in 2/3 of the Np–Np pairs at 8.33 Å and in 2/3 at 9.38 Å. The spins form alternating (012) layers, 6.2 Å apart. With its spins parallel, the net moment is 3.00 μB per formula unit, which counts the spin outside the spheres too. The spins lie 8.3 Å or more apart and hardly couple, so they would be paramagnetic at all but the lowest temperatures.", "This is the lowest state found from four collinear starts. The list's distances and energies, per Np, are from rougher runs with fewer k-points, on the structure relaxed from parallel spins. With the two compared states relaxed and with the full k-points, this state lies 1.4 meV per Np below parallel spins."]}}